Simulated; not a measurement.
{"formula": "BaMgZn", "space_group": "P-62m", "property": "relaxed structure and formation energy", "method": {"name": "r²SCAN", "program": "dft", "known_error": "On alloys and other crystals with few anions or none in our tests, it missed measured formation enthalpies by 0.05 eV per atom and volumes by 1.5% on average. Its competing phases and elements may have used any of our builds. Put on one zero, their energies agreed within 0.13 meV per atom in nine of ten, but about one magnetic run in fifty ended in another state."}, "notes": ["A learned potential took the relaxation's first steps, and DFT finished it. No distortion of lower symmetry was looked for, except any that an order of spins or orbitals brings, so the crystal may be unstable against one.", "The hull is built from a list of measured and predicted phases of these elements, in the same method. Most of those were relaxed by a learned potential and then loosely by DFT, which in a few left the potential's cell as it was.", "The states at the Fermi level are averaged over about 0.1 eV.", "A label such as Zn1 counts that element's sites, in the structure's order.", "The formation energy is relative to bcc Ba, hcp Mg and hcp Zn."], "caution": "Some of these results are doubtful; see the notes after them.", "structure": {"cell": {"a": 8.365, "c": 4.6}, "sites": [["Ba", "3f", 0.4197, 0, 0], ["Mg", "3g", 0.7801, 0, 0.5], ["Zn", "1a", 0, 0, 0], ["Zn", "2d", "1/3", "2/3", 0.5]], "relaxed_in": "r²SCAN", "before_relaxation": {"source": "a calculated one from the Alexandria database", "space_group": "P-62m", "cell": {"a": 8.391, "c": 4.631}, "sites": [["Ba", "3f", 0.4172, 0, 0], ["Mg", "3g", 0.7772, 0, 0.5], ["Zn", "1a", 0, 0, 0], ["Zn", "2d", "1/3", "2/3", 0.5]]}}, "values": {"formation_energy_eV_per_atom": -0.12, "energy_above_hull_meV_per_atom": 42, "cohesive_energy_eV_per_atom": 1.86, "band_gap_eV": 0.0, "states_at_fermi_level_per_eV_per_atom": 0.77, "unenhanced_sommerfeld_coefficient_mJ_per_K2_per_mol_of_atoms": 1.82, "density_g_per_cm3": 4.06, "volume_Å3_per_atom": 30.98, "magnetic_order": "antiferromagnetic", "kind_of_order_is_decided_in_this_method": true, "net_moment_μB_per_formula_unit": 0.0, "dimensions_of_bonding": 3, "is_polar": false, "nearest_neighbours_Å": {"Mg–Zn": 2.95, "Ba–Zn": 3.4}, "neighbours": {"Ba": "5 Zn (4 at 3.40 and 1 at 3.51 Å) and 6 Mg (2 at 3.79 and 4 at 3.81 Å)", "Mg": "4 Zn (2 at 2.95 and 2 at 3.36 Å), 2 Mg at 3.19 Å and 6 Ba (2 at 3.79 and 4 at 3.81 Å)", "Zn1": "6 Mg at 2.95 Å and 3 Ba at 3.51 Å", "Zn2": "3 Mg at 3.36 Å and 6 Ba at 3.40 Å"}, "lowest_mixture_of_other_formulas": [{"formula": "BaMg2", "space_group": "P6_3/mmc", "share_of_atoms": 0.5, "formation_energy_eV_per_atom": -0.097, "structure_is_from": "the Materials Project"}, {"formula": "Ba2Zn3", "space_group": "Immm", "share_of_atoms": 0.357, "formation_energy_eV_per_atom": -0.215, "structure_is_from": "Alexandria"}, {"formula": "BaZn5", "space_group": "Cmcm", "share_of_atoms": 0.143, "formation_energy_eV_per_atom": -0.26, "structure_is_from": "the Materials Project"}], "energy_above_that_mixture_meV_per_atom": 42}, "notes_on_the_results": {"notes": ["Another structure of this formula, one from Alexandria in space group C2/m, lies 11 meV per atom below the crystal. That structure has a formation energy of −0.131 eV per atom and 32.1 Å³ per atom, and is listed with 6 atoms in its primitive cell. On its own mesh of k-points, that structure's gap is zero in r²SCAN.", "Only some starts reach its moments, and DFT often gives such a metal moments that the real one lacks, so this one's may not be real."]}, "run_times": {"relaxation_and_ground_state": ["The learned potential PET-MAD, first guess at the structure, which DFT may not use (9 atoms): 15 s on 4 vCPUs (AMD EPYC).", "r²SCAN single point, 8 runs (9 atoms): from 11 s (200 k-points, light settings) to 63 s (200 k-points, spin-polarised, light settings) on 4 vCPUs (Intel Xeon), summing to 4.6 min.", "r²SCAN single point, 4 runs (spin-polarised): from 24 s (18 atoms, 100 k-points, light settings) to 57 s (18 atoms, 144 k-points, light settings) on 16 vCPUs (Intel Xeon), summing to 2.6 min.", "r²SCAN relaxation (9 atoms, 200 k-points, 5 steps): 9 s on 16 vCPUs (Intel Xeon).", "r²SCAN single point with band energies (9 atoms, 396 k-points, bands at 108 k-points, spin-polarised): 38 s on 16 vCPUs (Intel Xeon).", "Together these used 73 vCPU-minutes."]}}